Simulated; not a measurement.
{"series": "Selective deposition: MoCl₅ [molybdenum pentachloride], after BuSH [butanethiol], on two surfaces. The first is bare Mo(110), and the second is each member in turn", "what_changes": "the second surface", "about": "These values are gathered from the members' own records, and the series may have further members that aren't given here. A pair of members is compared in the methods that have both. The methods disagree on it if two put it in opposite orders, each by more than any stated margin, and it's otherwise too close to tell if one is within that margin. Signs are counted likewise. A percentage is null where the mean size is within the margin. Agreement between methods doesn't show that they're right.", "quantities": [{"quantity": "the inhibitor's binding energy on the first clean surface less that on the second, in eV, which is negative where the first binds it more strongly", "methods_and_checks": ["Plane-wave PAW DFT, on periodic slabs. Learned potentials quenched any glass and proposed the poses and paths, and r²SCAN+rVV10 refined the lowest, so it gives the structures, bond lengths and charges. The other functionals' energies are single points on those structures, with hybrids only where the slab has a gap. A lower pose or path may exist, and only a few sorts of first reaction were searched. This method's transition states missed our check against measurements: r²SCAN+rVV10 put 18 of 19, mostly of small molecules on silicon and metals, lower against the gas than experiments do, and was off by 0.38 eV on average (76% of their mean size, or 3.7 decades in a rate at 250 °C), and rev-vdW-DF2 by 0.30 eV (59%). A second check judged r²SCAN+rVV10's mean errors by pass marks that we fixed beforehand. Its measurements are mostly of small molecules, and its desorptions mostly of weakly bound ones, near 200 K. The 55 free-energy barriers to desorption from metals were 22% off, mostly too high, which passes, but is no better than guessing one value for all (rev-vdW-DF2 was 30% off, mostly too low, and misses). Without Au and Ag r²SCAN+rVV10's error is 32%, which would miss. The 31 on bare oxides and graphite were 18% off, which passes (rev-vdW-DF2 was 29% off, and misses). The 20 prefactors of desorption were 1.5 decades off, mostly too high, which only just passes, but is no better than guessing one value for all. The 16 free-energy barriers to a first reaction on metals were 26% off, mostly too low, which misses (rev-vdW-DF2 was 26% off, mostly too low, and misses). The 14 free-energy barriers to a layer's decomposition on metals were 51% off, mostly too high, which misses, and is no better than guessing one value for all (rev-vdW-DF2 was 50% off, and misses). The worst was four times too high, in a perfect layer that left its fragments no free site, and 3 more layers gave no value. The 10 chances that a precursor reacts at a collision were 4.2 decades off, too high in 8, which misses, and is no better than guessing one value for all (rev-vdW-DF2 was 4.0 decades off, too high in 8, and misses). About half of those references are our estimates from the dose that saturates a face, whereas the calculation is for its best site. The 12 chances that H₂ or CH₄ reacts at a collision with a metal were 1.6 decades off, too high in 12, which passes (rev-vdW-DF2 was 1.0 decades off, too high in 10, and passes). The 43 full layers' densities were 27% off, which misses. On metals the outcome was right for 42 of 43 molecules that react on heating, and 18 of 27 that leave whole, which misses. Another 5 of its slowest cases hadn't ended. No rate was checked for a precursor of Mo, Ru or Hf, on a native oxide, or for any precursor on a layer. These are calculated steps on ideal slabs, and no forecast of whether or where a film grows, even where the methods agree. A rule that we built on such steps called 22 of 50 published cases of selective deposition rightly (44%), where always saying “no selectivity” gets 25."], "members": [{"member": "4H-SiC(0001), with one H on each top Si atom", "r²SCAN+rVV10": -1.69, "rev-vdW-DF2": -1.48, "optB88-vdW": -1.33}, {"member": "4H-SiC(0001), with one OH on each top Si atom", "r²SCAN+rVV10": -1.52, "rev-vdW-DF2": -1.4, "optB88-vdW": -1.21}, {"member": "AlN(0001), with NH₂ on three in four of the top Al atoms and NH₃ on the rest", "r²SCAN+rVV10": -1.51, "rev-vdW-DF2": -1.37, "optB88-vdW": -1.19}, {"member": "GaN(0001), with OH on three in four of the top Ga atoms and H₂O on the rest", "r²SCAN+rVV10": -1.4, "rev-vdW-DF2": -1.27, "optB88-vdW": -1.09}, {"member": "aminated monoclinic HfO₂(001), with 3.8 bridging NH₂ and 3.8 bridging OH per nm²", "r²SCAN+rVV10": -1.2, "rev-vdW-DF2": -1.16, "optB88-vdW": -0.97}, {"member": "amorphous HfO₂ with 6.7 F per nm²", "note": "Its binding on fluorinated HfO₂ has these doubts. The face has rearranged under the bound molecule, in that 1 of its Hf–F bonds parted. The binding includes that, and no barrier to it was searched for.", "r²SCAN+rVV10": -0.65, "rev-vdW-DF2": -0.67, "optB88-vdW": -0.45}, {"member": "amorphous HfO₂ with 6.7 OH per nm²", "r²SCAN+rVV10": -0.95, "rev-vdW-DF2": -0.9, "optB88-vdW": -0.67}, {"member": "amorphous SiO₂ with 4.1 F per nm²", "r²SCAN+rVV10": -1.4, "rev-vdW-DF2": -1.28, "optB88-vdW": -0.99}, {"member": "amorphous SiO₂ with 4.1 OH per nm²", "r²SCAN+rVV10": -1.11, "rev-vdW-DF2": -0.96, "optB88-vdW": -0.7}, {"member": "amorphous SiO₂ with 4.1 Si–CH₃ per nm²", "r²SCAN+rVV10": -1.48, "rev-vdW-DF2": -1.29, "optB88-vdW": -1.04}, {"member": "amorphous Si₂N₂O with 1.7 NH₂, 3.4 OH and 3.4 NH per nm²", "r²SCAN+rVV10": -1.32, "rev-vdW-DF2": -1.18, "optB88-vdW": -0.99}, {"member": "amorphous Si₃N₄ with 4.3 F and 4.3 NH per nm²", "r²SCAN+rVV10": -1.36, "rev-vdW-DF2": -1.21, "optB88-vdW": -1.01}, {"member": "amorphous Si₃N₄ with 4.3 NH₂ and 4.3 NH per nm²", "r²SCAN+rVV10": -1.28, "rev-vdW-DF2": -1.14, "optB88-vdW": -0.97}, {"member": "amorphous Ta₂O₅ with 4.7 OH per nm²", "r²SCAN+rVV10": -0.8, "rev-vdW-DF2": -0.71, "optB88-vdW": -0.43}, {"member": "amorphous TiO₂ with 4.1 OH per nm²", "r²SCAN+rVV10": -0.94, "rev-vdW-DF2": -0.87, "optB88-vdW": -0.62}, {"member": "bare amorphous HfO₂", "r²SCAN+rVV10": -0.35, "rev-vdW-DF2": -0.38, "optB88-vdW": -0.18}, {"member": "chlorinated monoclinic HfO₂(-111), with 2.3 terminal Cl and 6.9 bridging Cl per nm²", "r²SCAN+rVV10": -1.53, "rev-vdW-DF2": -1.37, "optB88-vdW": -1.2}, {"member": "dried amorphous SiO₂, with strained, exposed Si and 1.4 free OH per nm²", "rev-vdW-DF2": -0.72, "optB88-vdW": -0.49}, {"member": "hydroxylated hexagonal La₂O₃(0001), with 10.0 OH per nm²", "note": "Its binding on La₂O₃ has these doubts. The face has rearranged under the bound molecule, in that 1 of its La–O bonds parted. The binding includes that, and no barrier to it was searched for.", "r²SCAN+rVV10": -1.24, "rev-vdW-DF2": -1.17, "optB88-vdW": -0.99}, {"member": "hydroxylated monoclinic HfO₂(-111), with 2.3 terminal OH and 2.3 bridging OH per nm²", "r²SCAN+rVV10": -0.8, "rev-vdW-DF2": -0.79, "optB88-vdW": -0.59}, {"member": "hydroxylated monoclinic ZrO₂(-111), with 4.5 bridging OH per nm²", "note": "Its binding on ZrO₂ has these doubts. The face has rearranged under the bound molecule, in that 1 of its Zr–O bonds parted. The binding includes that, and no barrier to it was searched for.", "r²SCAN+rVV10": -0.91, "rev-vdW-DF2": -0.84, "optB88-vdW": -0.66}, {"member": "hydroxylated rutile SnO₂(110), with 4.7 terminal OH and 4.7 bridging OH per nm²", "r²SCAN+rVV10": -1.38, "rev-vdW-DF2": -1.25, "optB88-vdW": -1.05}, {"member": "hydroxylated wurtzite ZnO(0001), with 5.6 bridging OH per nm²", "note": "Its binding on ZnO has these doubts. The face has rearranged under the bound molecule, in that 4 of its Zn–O bonds parted. The binding includes that, and no barrier to it was searched for.", "r²SCAN+rVV10": -1.1, "rev-vdW-DF2": -1.21, "optB88-vdW": -0.99}, {"member": "methylated amorphous SiO₂ (a model of SiOCH), with 2.8 Si–CH₃ and 1.4 OH per nm²", "r²SCAN+rVV10": -1.3, "rev-vdW-DF2": -1.11, "optB88-vdW": -0.88}, {"member": "α-cristobalite SiO₂(101) with 4.9 Cl per nm²", "r²SCAN+rVV10": -1.64, "rev-vdW-DF2": -1.49, "optB88-vdW": -1.28}, {"member": "α-cristobalite SiO₂(101) with 4.9 NH₂ per nm²", "r²SCAN+rVV10": -1.4, "rev-vdW-DF2": -1.26, "optB88-vdW": -1.04}, {"member": "α-cristobalite SiO₂(101) with 4.9 OCH₃ per nm²", "r²SCAN+rVV10": -1.55, "rev-vdW-DF2": -1.44, "optB88-vdW": -1.22}, {"member": "α-cristobalite SiO₂(101) with 4.9 Si–H per nm²", "r²SCAN+rVV10": -1.64, "rev-vdW-DF2": -1.48, "optB88-vdW": -1.29}, {"member": "α-cristobalite SiO₂(101) with 4.9 single silanols per nm²", "r²SCAN+rVV10": -1.35, "rev-vdW-DF2": -1.2, "optB88-vdW": -1.01}, {"member": "β-Si₃N₄(0001) with 6.0 Cl and 6.0 NH per nm²", "r²SCAN+rVV10": -1.68, "rev-vdW-DF2": -1.5, "optB88-vdW": -1.35}, {"member": "β-Si₃N₄(0001) with 6.0 OH and 6.0 NH per nm²", "r²SCAN+rVV10": -1.43, "rev-vdW-DF2": -1.31, "optB88-vdW": -1.13}, {"member": "β-Si₃N₄(0001) with 6.0 Si–H and 6.0 NH per nm²", "r²SCAN+rVV10": -1.5, "rev-vdW-DF2": -1.32, "optB88-vdW": -1.16}]}]}